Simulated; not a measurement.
{"formula": "Au3Ge2", "space_group": "Cmcm", "property": "plasma frequency and Fermi velocity", "method": {"name": "r²SCAN", "program": "The DFT code and BoltzTraP2 26.3.1", "known_error": "In our tests on 28 metals, its plasma frequencies missed the measured ones by 13% in the median and were mostly too high, most of all in the magnets Fe and FeSn, at 1.7 and 2.6 times the measured."}, "notes": ["BoltzTraP2 interpolated the bands from 1326 irreducible k-points. The sums over the Fermi surface are at 300 K, without spin–orbit coupling. The plasma frequency is Drude's, unscreened. All electrons are taken to have one mean free path λ, which isn't calculated. Correlations that make electrons heavier are left out."], "caution": "The crystal's structure or ground state is in some doubt; see the notes after the results.", "structure": {"cell": {"a": 3.846, "b": 12.801, "c": 7.704}, "sites": [["Au", "4c", 0, 0.4633, 0.25], ["Au", "8f", 0, 0.3368, 0.5653], ["Ge", "4a", 0, 0, 0], ["Ge", "4c", 0, 0.259, 0.25]], "relaxed_in": "r²SCAN", "starting_structure": "a calculated one from the Alexandria database"}, "values": {"plasma_frequency_eV": 5.44, "rms_fermi_velocity_1e5_m_per_s": 7.48, "resistivity_times_mean_free_path_1e-16_ohm_m2": 13.5, "lowest_plasma_frequency_eV": 4.45, "highest_plasma_frequency_eV": 5.92, "resistivity_times_mean_free_path_along_best_axis_1e-16_ohm_m2": 10.9, "resistivity_times_mean_free_path_along_worst_axis_1e-16_ohm_m2": 20.5}, "ground_state": {"method": "r²SCAN", "program": "dft", "energy_above_hull_meV_per_atom": 126, "magnetic_order": "none"}, "notes_on_the_results": {"notes": ["The plasma frequency is 5.92 eV along a, 5.84 along c and 4.45 along b, with a root mean square of 5.44. On their own k-mesh, these sums have 0.38 states per eV and atom at the Fermi level.", "The resistivity times λ is 10.9 × 10⁻¹⁶ Ω m² along c, 12.2 along a and 20.5 along b, with a harmonic mean of 13.5.", "The remaining notes are on the crystal's structure and ground state.", "Another structure of this formula, one from Alexandria in space group P-1, lies 9 meV per atom below the crystal."]}, "run_times": {"this_property": ["r²SCAN single point with band energies, 8 runs (10 atoms, 240 k-points): from 13 s (bands at 81 k-points) to 49 s (bands at 663 k-points) on 16 vCPUs (Intel Xeon), summing to 3.5 min.", "BoltzTraP2, band interpolation and Boltzmann transport, 4 runs (10 atoms, 6 bands): from 7 s (81 irreducible k-points) to 12 s (1,326 irreducible k-points) on 4 vCPUs (AMD EPYC), summing to 39 s.", "Together these used 59 vCPU-minutes."]}}